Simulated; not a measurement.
{"what": "The passage of one Ne atom from the gas through monolayer 1H-MoS₂ with Re in place of one Mo.", "series": ["Gases through monolayer 1H-MoS₂ with Re in place of one Mo (the gas changes)", "Ne through openings in monolayer 1H-MoS₂ (the opening changes)"], "method": "Plane-wave PAW DFT in VASP 6.6.1, with Gaussian smearing of 0.01 eV, and a correction of the energy for the cell's dipole. Structures, and every value that names no other method, are from r²SCAN+rVV10 on Γ alone, at its own lattice constant. Structures, paths and vibrations are on quicker settings (450 eV, coarser grids and softer datasets), and the values under energies are single points at 500 eV. At each minimum and top the next lower total moment was tried too. So was the next higher, if the free guest and the empty sheet have that much, if moments were opposed, or if the gap for turning a spin was under 1.2 eV. Where a low-lying state had two or more unpaired electrons on separate atoms, one start with those opposed was tried as well. The values of HSE06+D3(BJ), rev-vdW-DF2, RPBE+D3(0) are single points at those structures, from r²SCAN+rVV10's lowest spin state and any of another total within 0.4 eV, and not their own minima or saddles. D3 is added by the library dftd3, with no three-body term. Each value under energies includes the change that r²SCAN+rVV10 gave on a shifted 2×2 k-mesh. The periodic cell is neutral, with one guest, and the sheet free-standing, with no substrate or field. Spin is collinear, with no spin–orbit coupling. Energies are static, with no zero-point or thermal terms, except where they say so.", "search": "The learned potential PET-MAD-S 1.6 proposed the structures. It relaxed the gas from 36 random places and turns within the sheet, each at a fixed height and within 2.0 Å of the defect's middle, and from ten above it. From 6 of the lowest of those in which the gas and the sheet stayed whole, it pulled the gas out to both sides, which gave 6 whole ways through. r²SCAN+rVV10 followed the lowest from end to end, by our own optimiser: each image was relaxed across the path, with a spring to its proposed place, and the saddles of any highest humps were then converged with no spring. A saddle's order was tested only in the gas's own vibrations. Minima were relaxed in r²SCAN+rVV10 with every atom free and the cell fixed. No way was tried on which the gas comes out in pieces or changes atoms with the sheet, and reactions weren't searched for, so a lower route or minimum may exist.", "lab_check": "This kind missed four of its five marks against measurements, in r²SCAN+rVV10, one of them only for want of two rates. The barriers out of bilayer silica's cage for Ar, Kr and Xe are 1% under, 11% over and 22% over those that we infer from release temperatures on Ru (Zhong et al., Adv. Funct. Mater. 29, 1806583), so their rise from Ar to Xe is 57% too steep. Ten wells on graphene are 19% deeper in all than values scaled from graphite's, and neon's twice as deep. Three wells' heights are within 4%. Of twelve measured limits on rates through perfect sheets, ten are met, and for two we have no rate. We found no measured barrier for a known vacancy, boundary or hole, so those are unchecked.", "known_errors": "The search can miss a lower path or minimum. Eight random cases were searched again, harder and from another seed: seven gave the same within 2 meV, and one a top 16% higher. In cells 1.8 times as large, three cases on graphene and h-BN had tops and wells within 7%. The other functionals are at the main one's lattice constant, so part of their spread is strain. In graphene and h-BN, RPBE gains about 0.8 eV for each Å by which the sheet's bonds lengthen in all, which can be most of a low barrier, and rev-vdW-DF2 a third of that. On the chalcogenides that turns the relaxations' noise into up to 0.01 eV, or all of helium's well. ", "definitions": "Energies count from the free, relaxed gas and the empty sheet, unless they say otherwise. The path runs from above the sheet to below it. A height is that of the gas's centre of mass over the sheet's middle plane, as that lies about the opening. A well is a minimum in which the gas is whole, and none of its atoms lies within 1.2 times their covalent radii's sum of one of the sheet's. A minimum that fails that test counts as bonded, but for a noble gas's. The energy that is simply called the well's is that of the lowest before the path's first hump, or where the faces are alike, of any deeper one after its last, whose mirror image would come first. One within the opening is any between the first and last humps, and can lie outside the sheet. The contacts are the shortest, and the tightest for the atoms' covalent radii, and needn't be whole shells. An element's widening is the mean move, away from the gas and within the sheet's plane, of its atom that is nearest to the gas and any up to 0.3 Å further.", "empty_sheet": {"cell": "Mo26S54Re1", "lattice_constant_A": 3.176, "faces_are_alike": true, "widest_straight_channel_radius_to_the_nuclei_A": 1.83, "cell_moment_muB": {"r²SCAN+rVV10": 1.0, "HSE06+D3(BJ)": 1.0, "rev-vdW-DF2": 1.0, "RPBE+D3(0)": 1.0}, "gap_between_the_cells_levels_at_Γ_eV": {"r²SCAN+rVV10": 0.19, "HSE06+D3(BJ)": 0.44}, "about": "It was relaxed from the lowest form that an earlier search, in our DFT code, had found from starts near the plain cut. One whose atoms have hopped to other sites could be lower.", "largest_move_as_the_opening_relaxed_A": 0.02}, "free_gas": {"moment_muB": 0}, "energies": {"top_over_the_free_gas_eV": {"r²SCAN+rVV10": 7.75, "HSE06+D3(BJ)": 8.05, "rev-vdW-DF2": 7.77, "RPBE+D3(0)": 8.25}, "well_over_the_free_gas_eV": {"r²SCAN+rVV10": -0.053, "HSE06+D3(BJ)": -0.046, "rev-vdW-DF2": -0.035, "RPBE+D3(0)": -0.036}, "top_over_the_well_eV": {"r²SCAN+rVV10": 7.81, "HSE06+D3(BJ)": 8.1, "rev-vdW-DF2": 7.8, "RPBE+D3(0)": 8.29}}, "agreement": {"top_over_the_free_gas": "The 4 functionals span 0.50 eV (6% of r²SCAN+rVV10's value), and agree on the sign.", "well_over_the_free_gas": "The 4 functionals span 0.018 eV (34% of r²SCAN+rVV10's value), and agree on the sign."}, "the_gas's_vibrations_per_cm": {"about": "Harmonic, with the sheet held still, and negative where imaginary. Those under about 100 are within the noise.", "at_the_top": [475, 518], "along_the_path": 252}, "what_zero_point_energy_would_add_to_the_top_eV": 0.062, "rates": {"about": "Passages a second through one opening, from the gas at 1 bar, by harmonic transition-state theory with no tunnelling: the prefactor times exp(−top/kT). The prefactor has the ideal gas's free energy, and its vibrations and zero-point energy, free and at the top, with the sheet held still and soft or imaginary modes taken as at least 50 cm⁻¹. It counts one saddle, however many alike there are, and assumes that the opening is empty, so it's rough, by a factor of ten or more. A method whose rate would exceed that at which the gas arrives at the channel is left out.", "at_25_C": {"the_gas's_entropy_J_per_mol_K": 146, "log10_of_arrivals_per_s": 8.6, "log10_of_the_prefactor_per_s": 5.3, "log10_of_the_rate_per_s": {"r²SCAN+rVV10": -125.7, "HSE06+D3(BJ)": -130.8, "rev-vdW-DF2": -126.1, "RPBE+D3(0)": -134.2}, "spread_in_decades": 8.5}, "at_400_C": {"the_gas's_entropy_J_per_mol_K": 163, "log10_of_arrivals_per_s": 8.4, "log10_of_the_prefactor_per_s": 5.6, "log10_of_the_rate_per_s": {"r²SCAN+rVV10": -52.4, "HSE06+D3(BJ)": -54.7, "rev-vdW-DF2": -52.6, "RPBE+D3(0)": -56.2}, "spread_in_decades": 3.7}}, "well_before_the_top": {"height_A": 4.45, "from_the_axis_A": 0.0, "closest_contacts_A": ["Ne to S 3.43", "Ne to S 3.44", "Ne to S 3.44"], "bader_charge_e": -0.01, "largest_move_of_a_sheet_atom_A": 0.0, "cell_moment_muB": {"r²SCAN+rVV10": 1.0, "HSE06+D3(BJ)": 1.0, "rev-vdW-DF2": 1.0, "RPBE+D3(0)": 1.0}, "gap_between_the_cells_levels_at_Γ_eV": {"r²SCAN+rVV10": 0.19, "HSE06+D3(BJ)": 0.44}}, "top_of_the_path": {"height_A": 0.44, "from_the_axis_A": 1.93, "closest_contacts_A": ["Ne to Mo 2.09", "Ne to Mo 2.15", "Ne to Re 2.30"], "bader_charge_e": -0.11, "widening_A": {"Mo": 0.29, "Re": 0.33}, "largest_move_of_a_sheet_atom_A": 0.34, "sheet_bonds_opened": ["Mo–Re from 3.18 to 3.69 Å", "Mo–Re from 3.18 to 3.75 Å"], "cell_moment_muB": {"r²SCAN+rVV10": 1.0, "HSE06+D3(BJ)": 1.0, "rev-vdW-DF2": 1.0, "RPBE+D3(0)": 1.0}, "largest_opposed_moments_in_the_atoms'_spheres_muB": {"HSE06+D3(BJ)": [0.73, -0.17]}, "gap_between_the_cells_levels_at_Γ_eV": {"r²SCAN+rVV10": 0.46, "HSE06+D3(BJ)": 1.03}, "energy_of_deforming_the_sheet_alone_eV": 2.41}, "path": {"about": "In r²SCAN+rVV10 on the quicker settings and the coarser mesh, with the smearing's entropy. Here energies count from the first image, in which the gas is already near the sheet, at about -0.05 eV from the free gas. The images include the saddles that were climbed. The others are only roughly relaxed, on springs, and can lie a few per cent over those. Of two humps that mirror each other only one was climbed. ", "images_height_A": [4.54, 3.99, 3.47, 2.96, 2.44, 1.93, 1.41, 0.92, 0.44, -0.03, -0.5, -0.98, -1.49, -2.01, -2.52, -3.03, -3.56, -4.01, -4.54], "images_eV": [0.0, 0.04, 0.3, 1.04, 2.46, 4.5, 6.46, 7.63, 7.88, 7.86, 7.88, 7.54, 6.22, 4.18, 2.22, 0.9, 0.23, 0.04, 0.0], "images_cell_moment_muB": [1.0, 1.0, 1.0, 1.0, 1.0, 1.0, 1.0, 1.0, 1.0, 1.0, 1.0, 1.0, 1.0, 1.0, 1.0, 1.0, 1.0, 1.0, 1.0], "saddles": [{"height_A": 0.44, "eV": 7.88}]}, "structures": {"about": "Cartesian positions in Å, from r²SCAN+rVV10, of the guest and then of 24 of the sheet's atoms about its way.", "cell": [[14.29, 8.25, 0.0], [-14.29, 8.25, 0.0], [0.0, 0.0, 17.0]], "empty": ["Mo 3.18 0.01 0.00", "S 4.76 -0.91 1.56", "S 4.76 -0.91 -1.56", "S -3.18 1.84 1.56", "S -3.18 1.84 -1.56", "Re 0.00 0.00 0.00", "S 1.57 -0.91 1.54", "S 1.57 -0.91 -1.54", "Mo -1.60 2.75 0.00", "S 0.00 1.82 1.54", "S 0.00 1.82 -1.54", "Mo 1.60 2.75 0.00", "S 3.18 1.84 1.56", "S 3.18 1.84 -1.56", "S 1.59 4.58 1.56", "S 1.59 4.58 -1.56", "Mo 4.77 2.75 0.00", "Mo -1.58 -2.76 0.00", "S 0.00 -3.68 1.56", "S 0.00 -3.68 -1.56", "Mo 1.58 -2.76 0.00", "Mo -3.18 0.01 0.00", "S -1.57 -0.91 1.54", "S -1.57 -0.91 -1.54"], "well_before_the_top": ["Ne 0.00 0.00 4.45", "Mo 3.19 0.01 0.00", "S 4.76 -0.91 1.56", "S 4.76 -0.91 -1.56", "S -3.18 1.84 1.56", "S -3.18 1.84 -1.56", "Re 0.00 0.00 0.00", "S 1.57 -0.91 1.54", "S 1.57 -0.91 -1.54", "Mo -1.60 2.75 0.00", "S 0.00 1.82 1.54", "S 0.00 1.82 -1.54", "Mo 1.60 2.75 0.00", "S 3.18 1.84 1.56", "S 3.18 1.84 -1.56", "S 1.59 4.58 1.56", "S 1.59 4.58 -1.56", "Mo 4.77 2.75 0.00", "Mo -1.58 -2.76 0.00", "S 0.00 -3.68 1.56", "S 0.00 -3.68 -1.56", "Mo 1.58 -2.76 0.00", "Mo -3.19 0.01 0.00", "S -1.57 -0.91 1.54", "S -1.57 -0.91 -1.54"], "top_of_the_path": ["Ne 1.67 0.95 0.54", "Mo 3.42 -0.12 0.12", "S 4.93 -1.01 1.66", "S 4.83 -0.95 -1.55", "S -3.24 1.82 1.55", "S -3.17 1.82 -1.57", "Re -0.28 -0.19 0.08", "S 1.53 -1.12 1.67", "S 1.57 -0.90 -1.39", "Mo -1.64 2.76 0.03", "S -0.19 1.87 1.67", "S 0.02 1.78 -1.39", "Mo 1.62 3.06 0.09", "S 3.43 1.96 1.73", "S 3.21 1.84 -1.41", "S 1.59 4.78 1.66", "S 1.60 4.68 -1.58", "Mo 4.85 2.80 0.04", "Mo -1.66 -2.78 0.00", "S -0.05 -3.73 1.55", "S -0.02 -3.66 -1.57", "Mo 1.57 -2.81 0.03", "Mo -3.23 -0.04 0.00", "S -1.76 -1.02 1.65", "S -1.67 -0.97 -1.58"]}, "run_times": ["r²SCAN+rVV10 relaxations of the perfect sheet's unit in VASP, at eight lattice constants (3 atoms): 1,317 s on 8 vCPUs (AMD EPYC).", "r²SCAN+rVV10 relaxation in VASP, with any trials of other spin states, 4 runs (81 to 82 atoms): 1,132 to 4,209 s each on 32 vCPUs (AMD EPYC).", "a search for resting places and paths, by the learned potential PET-MAD-S 1.6 (82 atoms): 771 s on 8 vCPUs (AMD EPYC).", "r²SCAN+rVV10 relaxation of one image across its path, in VASP, 19 runs (82 atoms): 2,019 to 10,589 s each on 16 vCPUs (AMD EPYC, Intel Xeon).", "r²SCAN+rVV10 search for a saddle in VASP, with the guest's vibrations and any trials of other spin states there (82 atoms): 15,233 s on 32 vCPUs (AMD EPYC).", "single points in VASP, with any trials of other spin states, by r²SCAN+rVV10, rev-vdW-DF2, RPBE+D3(0), 3 runs (81 to 82 atoms): 24,919 to 44,396 s each on 16 vCPUs (AMD EPYC).", "single points in VASP, with any trials of other spin states, by r²SCAN+rVV10, HSE06+D3(BJ), 3 runs (81 to 82 atoms): 10,995 to 14,526 s each on 32 vCPUs (AMD EPYC, Intel Xeon).", "single points in VASP, with any trials of other spin states, by r²SCAN+rVV10, 3 runs (81 to 82 atoms): 6,245 to 23,933 s each on 16 vCPUs (AMD EPYC).", "single points in VASP, with any trials of other spin states, by r²SCAN+rVV10, rev-vdW-DF2, RPBE+D3(0) (1 atoms): 279 s on 8 vCPUs (Intel Xeon).", "single points in VASP, with any trials of other spin states, by r²SCAN+rVV10, HSE06+D3(BJ) (1 atoms): 217 s on 8 vCPUs (AMD EPYC).", "single points in VASP, with any trials of other spin states, by r²SCAN+rVV10 (1 atoms): 58 s on 8 vCPUs (AMD EPYC)."]}